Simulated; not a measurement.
{"formula": "V(BF4)F", "space_group": "C2/c", "property": "lattice thermal conductivity", "of": {"temperature_K": 600}, "method": {"name": "the phonons' Boltzmann equation by relaxation times, with three-phonon and isotope scattering but none by spins, and wave-like tunnelling between branches, on forces from r²SCAN+U", "program": "The DFT code and phono3py 4.13, with our own scripts for the force constants", "known_error": "In our tests near 300 K, some in PBEsol, crystals that were too anharmonic for this method or had imaginary modes came out at 0.3 to 4 times the measured value."}, "notes": ["The crystal is taken as perfectly ordered, and any mixing of its elements on one kind of site, as in a solid solution, would usually lower the conductivity, and greatly if their masses differ widely.", "The forces are those of the antiferromagnetic state that was calculated, at 0 K. Heat that the spins carry is left out, and so is their scattering of phonons. That scattering would lower the lattice's part, above all where the spins are disordered. In our test at 300 K, MnF₂, MnO and MnTe, and NiO and Fe₂O₃ with a U, came out at 0.7 to 1.4 times their measured conductivities, but Cr₂O₃ at 3.4 times.", "An element's sites are numbered in the order in which the structure lists them.", "The remaining notes are on the crystal's structure and ground state.", "In our tests on five chlorides and bromides, the gap in r²SCAN with a U was up to 1.5 eV too narrow. We have tested no fluoride, whose gap may be several eV too narrow.", "r²SCAN+U can choose the wrong magnetic order, or give one to a crystal that really has none."], "caution": "Some of these results are doubtful; see the notes after them.", "values": {"conductivity_W_per_m_K": null}, "structure": {"cell": {"a": 7.015, "b": 7.951, "c": 7.423, "beta": 117.48}, "sites": [["V", "4a", 0, 0, 0], ["B", "4e", 0, 0.3422, 0.25], ["F", "4e", 0, 0.9057, 0.25], ["F", "8f", 0.0793, 0.2409, 0.1451], ["F", "8f", 0.1653, 0.4437, 0.3891]], "relaxed_in": "r²SCAN+U (U = 1 eV on V)", "starting_structure": "a calculated one from the Alexandria database"}, "ground_state": {"method": "r²SCAN+U", "program": "dft", "energy_above_hull_meV_per_atom": 26, "magnetic_order": "antiferromagnetic"}, "notes_on_the_results": {"notes": ["The conductivity isn't settled, since the fitted force constants give imaginary phonons, among them one of 10i cm⁻¹ at Γ, with 97% of its kinetic energy on F (68% on F3 and 26% on F2), which may be the fit's error or a real instability.", "With the imaginary modes simply left out, phono3py gives 1.1 W/(m K) at 600 K, as a mean over directions, with principal values from 0.79 to 1.4. That is by relaxation times and tunnelling, and without four-phonon scattering. It may be far off, and counts as no value. In our test in DFT, five real crystals with modes of up to 110i cm⁻¹ came out at 0.3 to 1.9 times their measured conductivities.", "Its harmonic spectrum, by frozen waves, leaves it unsettled whether any mode is imaginary. The lowest came out at 10i cm⁻¹ at Γ.", "The remaining notes are on the crystal's structure and ground state.", "In rougher runs, whose k-points may differ, another magnetic order lies only 2.3 meV per V above the one that is given, and has a gap in r²SCAN+U that is about 0.4 eV narrower."]}, "run_times": {"this_property": ["Drawing of randomly displaced supercells: 2 s on 4 vCPUs (AMD EPYC).", "r²SCAN+U single point, 102 runs (spin-polarised): from 9 s (70 atoms, 4 k-points) to 29 s (70 atoms, 12 k-points) on 16 vCPUs (AMD EPYC), summing to 26 min.", "r²SCAN+U single point, 2 runs (42 atoms, 4 k-points, spin-polarised): 20 to 21 s each on 4 vCPUs (AMD EPYC).", "PBEsol+U single point (14 atoms, 63 k-points, spin-polarised): 13 s on 4 vCPUs (AMD EPYC).", "PBEsol+U single point (14 atoms, 243 k-points, spin-polarised): 14 s on 16 vCPUs (AMD EPYC).", "PBEsol+U relaxation (14 atoms, 63 k-points, spin-polarised, 6 steps): 11 s on 16 vCPUs (AMD EPYC).", "PBEsol+U single point with band energies, 2 runs (14 atoms, 243 k-points, spin-polarised): 20 s (bands at 59 k-points) and 22 s (bands at 150 k-points) on 16 vCPUs (AMD EPYC).", "PBEsol+U DFPT permittivity and Born charges with their ground state (14 atoms, 63 k-points, further k-points of its own for the field's response, spin-polarised): 28 s on 16 vCPUs (AMD EPYC).", "phono3py, harmonic phonons, after a fit of force constants to given forces (14 atoms, 490 q-points): 61 s on 16 vCPUs (AMD EPYC).", "phono3py, phonon Boltzmann transport by relaxation times with three-phonon scattering, after a fit of force constants to given forces (14 atoms, 490 q-points): 2.8 min on 16 vCPUs (AMD EPYC).", "Together these used 8.5 vCPU-hours."]}}